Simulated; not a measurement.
{"formula": "TmCuW2O8", "space_group": "P2/c", "property": "orbital make-up of the electronic states", "method": {"name": "r²SCAN, with Löwdin's projections of the states", "program": "our DFT code", "known_error": "In our tests on 61 crystals, our DFT code and VASP agreed within 0.05 eV on a centre and 1 point on a share nine times in ten, but another choice of orbitals often changes a share by 10 to 60% of itself, and typically moves a centre by 0.1 eV, or by 0.3 for an early metal's d and 0.7 for a metal's p."}, "notes": ["Our DFT code projects the states on free atoms' orbitals, made orthogonal by Löwdin's method, and our own script averages over energy, so counts and shares are approximate.", "A shell's centre is the mean energy of the middle 80% of its filled states, over all its element's atoms, and its marks are the means around their 10% and 90% points. Its count includes its share of the bonds, so a formally empty shell has one too.", "What a shell has below the lowest energy that is counted, as in the 2s bands of N, O and F, is left out, so its count can be short.", "Energies are from the valence-band top, and states are counted down to −12 eV. A shell may have gaps between its marks, so its centre is a mean and needn't be a level. Weight in a distant band can pull a mark far out, and the centre too.", "The shares of the highest filled and the lowest empty state are means over any states that are degenerate with them. Those within 0.3 eV can differ, since a flatter band nearby can outweigh that state.", "The rest of the states lies in shells that aren't named, such as most elements' outer s, or in no orbital, as between the atoms. Most metals' empty p shells aren't projected on, so their neighbours' counts and shares take in part of that weight.", "The d shell of Tm is wide enough to take in part of the neighbours' states, so its weight in the filled states can be too high.", "These states are calculated without spin–orbit coupling, which would split W 5d.", "The remaining notes are on the crystal's structure and ground state.", "Tm is calculated as trivalent, with its 4f electrons held in the core, so their moment and levels are left out. Its PAW file is pslibrary's, regenerated with an added f projector that was set by agreement with VASP.", "r²SCAN binds monovalent Cu in oxides too weakly against divalent Cu and the metal, by about 0.1 eV for each Cu atom in our test against measurement. So it makes Cu₂O unstable against CuO and Cu, though the real one is stable. Tm's empty 4f level may really lie below the conduction band, and narrow the gap.", "r²SCAN puts Cu's and Ag's filled d levels too high, so such a compound's gap is typically 0.8 to 1.5 eV too narrow, and can close.", "The ground state's values with spin–orbit coupling are our DFT code's without it, plus the changes that VASP finds in r²SCAN, since our DFT code can't add it with our PAW files that hold 4f electrons in the core."], "structure": {"cell": {"a": 4.978, "b": 5.845, "c": 10.814, "beta": 114.51}, "sites": [["Tm", "2e", 0, 0.1844, 0.25], ["Cu", "2f", 0.5, 0.7898, 0.25], ["W", "4g", 0.2355, 0.3219, 0.9853], ["O", "4g", 0.1541, 0.4113, 0.6136], ["O", "4g", 0.2157, 0.1323, 0.1116], ["O", "4g", 0.2708, 0.1294, 0.8633], ["O", "4g", 0.3446, 0.3878, 0.4043]], "relaxed_in": "r²SCAN", "starting_structure": "a measured one from the Crystallography Open Database"}, "values": {"filled_shells": {"Tm 5d": {"electrons_per_atom": 1.1, "centre_eV": -5.89, "lower_mark_eV": -7.8, "upper_mark_eV": -3.7}, "Cu 3d": {"electrons_per_atom": 9.7, "centre_eV": -0.81, "lower_mark_eV": -2.6, "upper_mark_eV": -0.3}, "W 5d": {"electrons_per_atom": 3.1, "centre_eV": -6.69, "lower_mark_eV": -8.0, "upper_mark_eV": -3.5}, "O 2p": {"electrons_per_atom": 4.9, "centre_eV": -5.17, "lower_mark_eV": -7.6, "upper_mark_eV": -3.4}}, "shares_within_0.3_eV_of_the_valence_band_top_percent": {"Cu 3d": 76, "O 2p": 14, "W 5d": 7, "the rest": 3}, "shares_within_0.3_eV_of_the_conduction_band_bottom_percent": {"W 5d": 67, "O 2p": 21, "Tm 5d": 3, "Cu 3d": 2, "the rest": 6}, "shares_of_the_highest_filled_state_percent": {"Cu 3d": 72, "O 2p": 21, "W 5d": 5, "the rest": 2}, "shares_of_the_lowest_empty_state_percent": {"W 5d": 68, "O 2p": 17, "Tm 5d": 4, "Cu 3d": 3, "the rest": 8}}, "ground_state": {"method": "r²SCAN", "program": "our DFT code", "energy_above_hull_meV_per_atom": 9, "magnetic_order_without_4f_moments": "none"}, "run_times": {"this_property": ["Our DFT code, r²SCAN single point with density of states (24 atoms, 75 k-points, 660-point k-mesh for the density of states): 50 s on 16 vCPUs (AMD EPYC)."]}}